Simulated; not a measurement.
{"formula": "Mn4Pt15Sn", "space_group": "P4/mmm", "property": "Mössbauer parameters", "of": {"nucleus": "119Sn"}, "method": {"name": "r²SCAN", "program": "dft", "known_error": "In our tests its isomer shifts missed 27 measured ones by 0.12 mm/s on average, and its splittings were typically a quarter off, and too large for tin(II)."}, "notes": ["The parameters are for atoms at rest. Velocities are for the γ ray of 23.87 keV. The splitting has the sign of eQVzz, for the excited level's tabulated quadrupole moment Q of −132 mb (Stone, IAEA, INDC(NDS)-0833, 2021).", "The hyperfine field rests on the calculated magnetic order, leaves out its orbital and dipolar parts, and isn't given as a value. At Sb in Pd₂MnSb it was 15% too large (Phys. Rev. C 13, OSTI 7362589).", "The isomer shift is against CaSnO₃ or SnO₂, from the density at the nucleus by a straight line that is fitted to the measured shifts of 27 sites. How well it ranks similar crystals hasn't been tested.", "Spin–orbit coupling is left out, which can move the gradients at and beside Pt and Sn. In our tests it moved some heavy elements' by next to nothing, and Bi's in Bi₂Se₃ by over half.", "The gradients are those of the magnetic state, whose order, uneven filling of the orbitals or slight distortion can give a site a gradient or an asymmetry that the structure's symmetry forbids.", "The remaining notes are on the crystal's structure and ground state.", "r²SCAN can give a metal moments that are too large, or that the real one lacks, and can choose the wrong order."], "caution": "The crystal's structure or ground state is in some doubt; see the notes after the results.", "values": {"sites": {"Sn": {"isomer_shift_mm_per_s": 1.4, "quadrupole_splitting_mm_per_s": -0.17, "Vzz_1e21_V_per_m2": 2.11, "asymmetry": 0, "Vzz_axis": "along c", "contact_hyperfine_field_T": null}}}, "structure": {"cell": {"a": 3.932, "c": 19.696}, "sites": [["Mn", "2g", 0, 0, 0.2044], ["Mn", "2g", 0, 0, 0.4014], ["Pt", "1c", 0.5, 0.5, 0], ["Pt", "2e", 0, 0.5, 0.5], ["Pt", "2h", 0.5, 0.5, 0.2037], ["Pt", "2h", 0.5, 0.5, 0.4014], ["Pt", "4i", 0, 0.5, 0.1054], ["Pt", "4i", 0, 0.5, 0.3028], ["Sn", "1a", 0, 0, 0]], "relaxed_in": "r²SCAN", "starting_structure": "a guess, made by putting other elements into another crystal's structure, and relaxing or resizing it with learned potentials"}, "ground_state": {"method": "r²SCAN", "program": "dft", "energy_above_hull_meV_per_atom": 6, "magnetic_order": "ferromagnetic", "kind_of_order_is_decided_in_this_method": false}, "notes_on_the_results": {"notes": ["At Sn, a coarser mesh of k-points changes the quadrupole splitting by 0.01 mm/s.", "At Sn the calculation gives a contact hyperfine field of −25.5 T, counted as positive along the crystal's net spin moment.", "By Löwdin's projections, Sn's valence shell holds 1.45 s and 2.64 p electrons, of which the p orbital along the axis of Vzz holds 0.89 electrons, and the two across it 0.88 each on average. These counts move charge from anions to cations, so they compare only between sites with like neighbours, and to about 0.03 electron. In our tests an imbalance of under 0.2 electron followed the gradient poorly. In a few test crystals an s electron was worth about +3.6 mm/s of shift, and a p electron −0.4.", "The remaining notes are on the crystal's structure and ground state.", "The magnetic order is undecided, since the lowest states are too close to rank with confidence."]}, "run_times": {"this_property": ["r²SCAN single point with electric field gradients, 2 runs (20 atoms, spin-polarised): 90 s (324 k-points) and 2.5 min (676 k-points) on 16 vCPUs (Intel Xeon).", "r²SCAN single point (20 atoms, 784 k-points, spin-polarised): 5.8 min on 16 vCPUs (Intel Xeon).", "Together these used 2.6 vCPU-hours."]}}